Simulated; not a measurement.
{"step": "Al(CH2CHCH2)I2* → AlI2* + CH2CHCH2*", "face": "NiAl(100)", "about": "Part of a network of reactions for the thermal atomic layer deposition of NiAl on itself. The slab was cut from the crystal at rev-vdW-DF2's lattice (a = 2.881 Å), and is 8.6 Å thick, with its lowest 57% of atoms held and Al outermost. In rev-vdW-DF2 its surface energy is 26% above that of the lowest face that was tried, (110), at chemical potentials midway between those of the film's equilibria with its two neighbouring solids. In rev-vdW-DF2's tests of this slab with Cl, CO and an adatom, a finer k-mesh than the energies' moved an energy of adsorption by up to 0.02 eV (1.4%), a wider cell (where the site was the same) by 0.007 eV (0.4%), and more held layers by 0.03 eV (1.9%), where the percentages are of those energies' mean size.", "method": "Plane-wave PAW DFT in our DFT code. rev-vdW-DF2 made the structures and vibrations, from starts that learned potentials proposed, and r²SCAN+rVV10, optB88-vdW and RPBE are single points on those structures. optB88-vdW is close kin to rev-vdW-DF2, so their agreement shows little, and RPBE has no dispersion, so it binds large fragments too weakly. A star marks what is adsorbed. Each fragment is alone in its cell on a clean face, where a film that grows is crowded and rough. Energies are electronic, with no zero-point energy unless they say so. The slab is Al48Ni36, with its lowest 48 atoms held, in a cell of 1.00 nm² by 25 Å, with a dipole correction. Its k-mesh is 2×2 shifted for structures and 3×3 shifted for energies, which are extrapolated from a Gaussian smearing of 0.2 eV. Each energy had a search for lower electronic states. rev-vdW-DF2's also tested for a magnet, and the other methods have spin only where it found one. Wavenumbers are with the slab held still, so by the reduced mass the stretch of a bond to one of its atoms is too low, by up to about half where that atom is much the lighter. Reactants and products are each at their lowest found, and apart, from runs that aren't among those timed here. Free molecules and solids were relaxed in rev-vdW-DF2 too, in cells and meshes of their own, and each method has one cutoff for them and the slab. Atoms count as bonded within 1.22 times the sum of their covalent radii plus 0.1 Å, and hollows of different stacking aren't told apart.", "search": "The learned potential PET-MAD began 32 scans, and refined the lowest, which it also tried at 24 other places. Another learned potential climbed from 32 copies of the lowest tops. DFT tried 2 of the lowest paths, and a lower one may exist. Moves between sites and conformers are taken to be faster than the step. One calculator jumped between all these structures, which is the likely cause of any warning on its trajectory's energy.", "known_errors": ["Against 15 barriers of small molecules on Ru, Rh, Ir and NiAl, derived from measurements (three are those of functionals that match molecular beams, one of them RPBE), the mean absolute error was 0.41 eV (46% of the mean size) in rev-vdW-DF2, 0.50 (55%) in r²SCAN+rVV10, 0.35 (39%) in optB88-vdW and 0.16 (18%) in RPBE. On average rev-vdW-DF2 put the 7 from the gas 0.56 eV (77%) too low, the 5 splittings on the surface 0.29 eV (31%) too low and the 3 recombinations 0.28 eV (22%) too high. In rev-vdW-DF2, 29 differences between them of over 0.2 eV (0.87 on average) were 58% off, and 86% had the right sign. So rev-vdW-DF2 missed our pass mark (0.2 eV and 25%, with differences under 50% off and 85% right in sign). RPBE met it. Trends between faces are barely tested. No measured case had a halogen, a precursor or a large ligand, or was on Mo or a silicide.", "In all 26 whole reactions that were checked against tabulated enthalpies (of metal halides, carbonyls and RuO₄), all four methods put the way from the gaseous precursor to the film too far uphill, by a mean 1.6 to 1.9 eV a molecule (47% to 57% of the mean size). Their spread doesn't show this error, and how it's shared among the steps is unknown.", "A random 162 steps were searched again on PET-MAD alone, about three times as hard and from another seed. In rev-vdW-DF2 its top was over 0.1 eV lower (about 14% of a typical barrier) in 24, and that much higher in 11. Only 10 of the lower ones were converged saddles that lead to the products, and those were at most 0.5 eV lower.", "As a test of the program alone, VASP made r²SCAN+rVV10 single points on the same structures for 1099 steps of smaller fragments without spin. Its barriers differed from our DFT code's by a mean 0.004 eV (0.6% of their mean size), and by at most 0.03."], "outcome": "The top is a saddle that was converged on DFT's forces, with a negative curvature along its mode. DFT relaxations from its two sides gave the structures before and after it. Those could stop at 0.05 eV/Å, so either may be a shelf and no true minimum.", "top_above_the_reactants_eV": {"rev-vdW-DF2": 0.41, "r²SCAN+rVV10": 0.41, "optB88-vdW": 0.44, "RPBE": 0.32, "range": "0.12 eV, 30% of their mean size (0.03 eV without RPBE)"}, "top_above_the_free_molecule_eV": {"rev-vdW-DF2": -3.35, "r²SCAN+rVV10": -3.52, "optB88-vdW": -3.39, "RPBE": -1.91, "range": "1.61 eV, 53% of their mean size (0.17 eV without RPBE)", "signs": "agree"}, "rates": {"about": "By transition-state theory, at kT/h over the highest in free energy of the top and the two sides, with no tunnelling, diffusion or count of equivalent paths. Where two fragments meet, a constant is per site, and is to be multiplied by both coverages. The adsorbate's atoms vibrate harmonically on a rigid slab, with imaginary modes and those under 50 cm⁻¹ raised to that, which understates the entropy of what is loosely bound.", "°C": [200, 300, 400], "forward": {"rev-vdW-DF2_zero_point_change_to_the_top_eV": -0.02, "rev-vdW-DF2_prefactor_over_the_top_at_300_°C_per_s": "2.1e+12", "log10_rate_constant_per_s": {"rev-vdW-DF2": [8.1, 8.9, 9.4], "r²SCAN+rVV10": [8.1, 8.9, 9.4], "optB88-vdW": [7.8, 8.6, 9.2], "RPBE": [9.1, 9.7, 10.1], "range": [1.3, 1.1, 0.9], "range_without_RPBE": [0.3, 0.3, 0.2]}}, "backward": {"rev-vdW-DF2_zero_point_change_to_the_top_eV": -0.01, "rev-vdW-DF2_prefactor_over_the_top_at_300_°C_per_s": "9.0e+11", "log10_rate_constant_per_s": {"rev-vdW-DF2": [4.3, 5.6, 6.5], "r²SCAN+rVV10": [5.6, 6.7, 7.4], "optB88-vdW": [4.0, 5.4, 6.4], "RPBE": [4.9, 6.1, 7.0], "range": [1.6, 1.3, 1.0], "range_without_RPBE": [1.6, 1.3, 1.0]}}, "from_the_gas": {"about": "Of an ideal gas that is trapped at every collision, and then either leaves or takes this step, on 15 sites a nm².", "collisions_per_site_and_s_at_10_Pa": [4500.0, 4100.0, 3800.0], "log10_chance_per_collision": {"rev-vdW-DF2": [0.0, 0.0, 0.0], "r²SCAN+rVV10": [0.0, 0.0, 0.0], "optB88-vdW": [0.0, 0.0, 0.0], "RPBE": [0.0, 0.0, 0.0], "range": [0.0, 0.0, 0.0], "range_without_RPBE": [0.0, 0.0, 0.0]}}}, "in_rev-vdW-DF2": {"apart": {"Al(CH2CHCH2)I2*": "Al to 1 Al; C to 1 Al (×2); I to 1 Al (×2)", "AlI2*": "Al to 2 Al; I to 1 Al (×2)", "CH2CHCH2*": "C to 1 Al (×3)"}, "along_the_path": {"before": {"eV_against_the_top_on_the_structures_mesh": -0.05, "parting_Al1–C2_Å": 2.21, "bonded": "Al to 2 Al; C to 1 Al (×3); I to 1 Al"}, "top": {"eV_against_the_top_on_the_structures_mesh": 0.0, "parting_Al1–C2_Å": 2.57, "bonded": "Al to 3 Al; C to 1 Al (×3); I to 1 Al"}, "after": {"eV_against_the_top_on_the_structures_mesh": -0.26, "parting_Al1–C2_Å": 3.76, "bonded": "Al to 2 Al; C to 1 Al (×3); I to 1 Al"}}, "at_the_top": {"bonds_to_the_slab_Å": {"Al1–Al(s)": [2.56, 3.02, 3.09], "C2–Al(s)": [2.1], "C5–Al(s)": [2.03], "C7–Al(s)": [2.03], "I10–Al(s)": [2.73]}, "own_bonds_Å": {"C2–C5": 1.54, "C5–C7": 1.55, "Al1–I10": 2.75, "Al1–I11": 2.54}, "bader_charge_e": -2.57, "bader_charges_e": {"Al1": 0.9, "C2": -0.7, "C5": -0.57, "C7": -0.65, "I10": -0.73, "I11": -0.7}, "work_function_eV": {"clean": 4.22, "with_it": 4.7}, "largest_move_of_a_slab_atom_Å": 0.17, "wavenumbers_cm-1": "85i 25 26 38 49 92 97 177 184 207 234 348 376 406 449 518 551 599 798 934 958 1033 1039 1124 1130 1226 1359 1373 2691 2876 2888 2898 2938", "structure_Å": "Al1 0.00 0.00 2.19; C2 -0.39 2.53 2.06; H3 0.33 3.32 2.34; H4 -0.36 1.89 2.98; C5 -1.82 3.11 1.93; H6 -1.95 3.88 2.72; C7 -2.96 2.07 2.01; H8 -2.71 1.22 2.68; H9 -3.85 2.55 2.45; I10 2.63 0.62 2.73; I11 -0.85 -0.88 4.41; Al(s) 0.29 2.25 0.09; Al(s) -1.16 -0.16 -0.08; Al(s) 1.15 -1.73 -0.01; Al(s) -2.00 3.94 0.08; Al(s) -3.52 1.49 0.15; Al(s) 2.83 0.71 0.01"}}, "notes": ["No barrier was sought between the gas and its adsorbed state."], "run_times": ["a search for a fragment's poses with the learned potential PET-MAD (95 atoms): 819 s on 16 vCPUs (AMD EPYC).", "a search for a step's saddles with the learned potential PET-MAD (95 atoms): 935 s on 16 vCPUs (AMD EPYC).", "rev-vdW-DF2 search for a saddle and its ends in our DFT code, with the learned potential PET-MAD choosing the steps, 2 runs (95 atoms): 912 to 1,270 s each on 16 vCPUs (AMD EPYC, Intel Xeon).", "rev-vdW-DF2 relaxation of a slab in our DFT code (84 atoms): 53 s on 16 vCPUs (Intel Xeon).", "rev-vdW-DF2 single point on a slab in our DFT code, with a search for lower electronic states, 3 runs (84 to 95 atoms): 25 to 516 s each on 16 vCPUs (AMD EPYC, Intel Xeon).", "r²SCAN+rVV10 single point on a slab in our DFT code, with a search for lower electronic states, 2 runs (84 to 95 atoms): 162 to 214 s each on 16 vCPUs (AMD EPYC, Intel Xeon).", "optB88-vdW single point on a slab in our DFT code, with a search for lower electronic states, 2 runs (84 to 95 atoms): 37 to 64 s each on 16 vCPUs (AMD EPYC, Intel Xeon).", "RPBE single point on a slab in our DFT code, with a search for lower electronic states, 2 runs (84 to 95 atoms): 28 to 58 s each on 16 vCPUs (AMD EPYC, Intel Xeon).", "searches for saddles and their ends with a learned potential, and not DFT (95 atoms): 26 s on one shared H100.", "rev-vdW-DF2 force constants of an adsorbate by finite differences in our DFT code, 2 runs (95 atoms): 380 to 885 s each on 16 vCPUs (AMD EPYC, Intel Xeon)."]}